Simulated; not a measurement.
{"material": "amorphous SiO₂/largely crystalline HfO₂ with an oxide layer of 75% Gd and 25% Th", "family": "dipole layers between amorphous silica and largely crystalline hafnia", "design": {"dopant": "Gd", "codopant": "Th", "share": 25}, "added_cations_1e14_per_cm2": {"Gd": 5.44, "Th": 1.81}, "method": "Learned potentials made this structure. NEP89 quenched the two films, and PET-MAD relaxed them, and then, with every mass set to 25 u, melted the middle of the stack at 5000 K, held it at 3200 K for 4.5 ps, cooled it to 1400 K in 9 ps and then to 100 K, and relaxed it. r²SCAN in VASP at 420 eV (PAW, Γ point, dipole correction) then relaxed it for up to 12 steps, towards 0.12 eV/Å. Atoms tagged 0 stayed where the potentials put them, and those tagged 2 moved as one body. A threshold shift is the vacuum step of a blank, which is the same stack with a layer of HfO₂, less this stack's. The learned potential is poor for open 4f shells, so it melted Y in place of Gd, and only the DFT relaxation tells the two apart. There Gd is trivalent, with its 4f electrons held in the core, so their levels are left out of the gap. Our DFT code has no PAW file of Eu, Gd or Yb with 4f in the core, so VASP calculated these cells. The undoped ones are our DFT code's.", "check_against_measurements": "This method missed its check: for six elements, differences between mean shifts were 0.32 V off, where 0.25 was allowed and predicting no change gives 0.44. That supports a large change's direction, and not its size. The other quantities are unchecked. Measured with Gd alone, in other stacks: about −0.35 V from a cap of unknown dose, though +0.11 V without the gate's silicon overlayer (Caraveo-Frescas et al., Applied Physics Letters, 2012). No measured shift was compared for Th.", "limits": "There is no silicon channel, gate metal or fixed charge, and the layer was put at the interface by hand. The potentials have no explicit long-range electrostatics. PET-MAD's energies favour large dipoles more than r²SCAN's do, so it probably exaggerates differences between layers. The slab's free faces can set its gap. The melt's height is fixed by an assumed volume for each oxide, which the added thickness mostly repeats.", "note": "This is one small glass. Its step scatters from glass to glass by 0.6 to 1.2 V, depending on the layer, so only the mean of many is a prediction. A state's shares are of its weight inside VASP's PAW spheres, and another division would give other shares.", "zero_of_the_shifts": "The blank only adds HfO₂ to HfO₂, which should shift nothing, yet its vacuum step lies 0.26 ± 0.05 V from that of the stack with no layer, for an unknown cause. So the zero of these shifts is unsure by about that much, and those from the blank were mostly more negative than the measured ones.", "threshold_shift_of_all_cells_V": {"mean": -0.355, "standard_error": 0.073, "cells": 128, "mean_from_the_stack_with_no_layer": -0.09}, "r2SCAN": {"vacuum_step_hafnia_less_silica_eV": -1.598, "slab_gap_eV": 4.202, "highest_filled_state_shares": {"O": 0.92, "Si": 0.0, "Hf": 0.04, "Gd": 0.03, "Th": 0.01}, "lowest_empty_state_shares": {"O": 0.15, "Si": 0.0, "Hf": 0.84, "Gd": 0.0, "Th": 0.01}, "threshold_shift_V": 0.104, "largest_force_left_eV_per_angstrom": 0.069, "dopants": {"Gd": {"effective_coordination_number": 5.56, "oxygen_bond_angstrom": 2.318, "share_of_its_oxygens_on_Si": 0.33, "share_of_its_oxygens_on_Hf": 0.81}, "Th": {"effective_coordination_number": 5.14, "oxygen_bond_angstrom": 2.281, "share_of_its_oxygens_on_Si": 0.36, "share_of_its_oxygens_on_Hf": 0.55}}, "Si_O_Si_bridges": 42, "oxygens_on_one_Si": 12, "O_O_bonds": 0}, "HSE06_on_that_structure": {"slab_gap_eV": 5.275}, "structure_from_the_learned_potentials": {"cell_angstrom": [10.5, 10.5, 29.0], "elements": "O Si Si O O Si Si O O Si O O Si O O O O O Si O O O O O O O O O Si O O Si O O O Si Si O O O Si O O O Si O O Si O O Si Si Si O Si O O O O Si O O Si Si Si O Si Si O O O O Hf Hf O Hf Hf O O O Hf Hf O O O O O O O O O O Hf O O O Hf Hf Hf O O O O O O Hf O Hf O O O O O O O O O Hf Hf Hf O O O Hf O O O Hf O O Hf Hf Hf O O Hf O O Hf O O Hf O Hf O Gd O Gd O Th Gd O Gd O O O Gd O O Gd O O O Th O", "tags": "100010111110100100110000101010101110111100001000010111000110101000100110121112112212122212122221121221112221121211222221211111121211212222111122111111111111111111111", "positions_angstrom": [[0.117, 10.401, 9.95], [2.773, 7.508, 5.903], [5.548, 6.995, 6.707], [3.584, 1.217, 7.648], [2.703, 1.965, 10.187], [3.217, 6.475, 8.413], [0.002, 4.826, 10.355], [0.674, 0.369, 12.49], [4.29, 0.002, 10.25], [4.8, 0.108, 11.848], [7.699, 0.11, 9.584], [2.497, 7.604, 7.502], [4.139, 8.966, 14.253], [8.548, 8.969, 5.745], [0.393, 4.509, 6.482], [2.62, 4.78, 15.597], [6.854, 7.806, 7.219], [10.115, 5.268, 8.844], [3.908, 1.325, 9.32], [6.974, 6.711, 12.96], [9.142, 8.653, 8.315], [6.147, 5.694, 5.945], [2.276, 0.732, 5.515], [8.913, 0.657, 7.282], [1.284, 3.888, 10.405], [10.33, 0.14, 5.138], [1.163, 8.539, 11.66], [8.212, 4.478, 7.189], [0.117, 9.79, 11.483], [4.796, 1.503, 5.365], [9.312, 4.074, 11.136], [2.027, 4.667, 6.435], [2.853, 6.779, 10.011], [9.001, 9.541, 11.709], [5.193, 2.258, 9.647], [0.05, 9.358, 8.736], [6.247, 3.368, 9.182], [2.696, 8.941, 15.025], [4.461, 1.442, 12.671], [7.02, 6.23, 15.571], [6.69, 4.342, 6.646], [7.545, 0.778, 5.022], [4.416, 7.71, 5.751], [2.776, 3.269, 6.026], [7.866, 0.122, 11.204], [5.593, 3.934, 7.788], [2.401, 5.958, 5.467], [9.656, 5.201, 7.297], [9.346, 6.672, 6.686], [7.718, 2.626, 9.008], [8.824, 0.057, 5.75], [2.387, 3.121, 11.296], [1.377, 7.357, 10.549], [0.766, 8.01, 9.242], [1.202, 10.078, 5.843], [2.55, 5.073, 7.923], [4.798, 6.534, 8.067], [0.451, 6.173, 11.128], [3.653, 4.055, 11.767], [6.364, 1.635, 5.779], [6.383, 4.579, 10.21], [6.475, 1.238, 7.361], [8.668, 3.069, 12.21], [3.366, 1.736, 6.132], [7.773, 1.135, 8.344], [0.888, 9.844, 7.433], [6.635, 7.346, 14.374], [8.456, 7.984, 7.011], [6.737, 3.186, 5.534], [7.297, 3.738, 12.75], [6.434, 10.322, 11.865], [1.851, 8.677, 5.249], [4.321, 0.899, 19.854], [4.56, 2.228, 23.553], [7.345, 0.64, 17.86], [8.258, 6.846, 20.14], [7.46, 7.589, 17.192], [2.809, 1.079, 23.977], [0.852, 4.378, 18.32], [4.326, 10.311, 18.186], [2.807, 10.145, 22.449], [6.312, 10.144, 22.448], [4.009, 6.089, 18.4], [4.559, 3.481, 21.971], [6.272, 0.306, 20.353], [6.312, 8.771, 23.918], [9.81, 8.77, 23.929], [8.07, 8.733, 21.966], [2.382, 1.688, 19.448], [2.807, 6.332, 23.978], [5.476, 7.792, 17.108], [4.56, 0.756, 22.162], [9.807, 4.89, 22.454], [8.059, 6.008, 22.158], [6.31, 1.079, 23.976], [9.502, 4.19, 16.447], [8.057, 1.096, 19.656], [4.559, 7.478, 23.549], [0.515, 1.54, 13.982], [1.051, 8.732, 21.966], [8.062, 3.483, 21.969], [2.658, 4.714, 20.277], [6.996, 8.03, 19.224], [5.277, 4.477, 14.331], [1.058, 0.759, 22.16], [2.806, 4.892, 22.456], [4.558, 6.006, 22.163], [9.144, 4.096, 18.456], [6.383, 5.395, 20.332], [6.311, 3.52, 23.924], [4.887, 2.632, 19.12], [8.061, 0.759, 22.157], [9.567, 10.359, 20.274], [8.98, 8.87, 16.996], [1.058, 3.481, 21.973], [2.805, 8.771, 23.917], [6.309, 6.33, 23.976], [8.061, 2.226, 23.551], [6.309, 4.892, 22.453], [4.814, 4.632, 19.398], [4.56, 8.731, 21.966], [8.321, 6.012, 18.263], [2.997, 10.01, 20.452], [6.052, 2.376, 17.327], [4.388, 1.961, 16.308], [9.926, 2.356, 19.415], [1.618, 9.897, 17.316], [8.061, 7.478, 23.549], [7.555, 2.969, 18.846], [9.805, 3.518, 23.927], [1.226, 3.108, 19.904], [3.31, 0.192, 16.348], [1.056, 7.479, 23.55], [9.99, 0.162, 15.046], [9.806, 6.327, 23.978], [9.81, 10.14, 22.451], [9.809, 1.075, 23.978], [1.057, 6.007, 22.162], [1.158, 6.254, 19.403], [10.128, 7.581, 19.829], [1.004, 6.854, 17.478], [0.804, 5.317, 16.198], [2.809, 3.521, 23.928], [1.058, 2.225, 23.555], [4.937, 7.482, 14.386], [7.766, 4.15, 14.894], [9.517, 2.962, 13.631], [0.458, 8.619, 15.825], [2.392, 7.743, 19.611], [1.025, 9.584, 19.433], [7.981, 0.068, 15.782], [7.238, 2.266, 15.713], [3.683, 2.834, 14.199], [0.124, 6.642, 15.003], [8.44, 1.576, 11.659], [9.806, 5.058, 20.278], [4.562, 5.81, 16.186], [4.177, 9.303, 12.665], [2.122, 1.418, 15.164], [4.618, 8.143, 19.073], [5.708, 4.37, 17.438], [4.864, 10.098, 15.161], [7.305, 8.648, 15.001], [5.551, 5.152, 12.127], [1.811, 2.735, 12.785]]}, "structure_after_r2SCAN": {"cell_angstrom": [10.5, 10.5, 29.0], "elements": "O Si Si O O Si Si O O Si O O Si O O O O O Si O O O O O O O O O Si O O Si O O O Si Si O O O Si O O O Si O O Si O O Si Si Si O Si O O O O Si O O Si Si Si O Si Si O O O O Hf Hf O Hf Hf O O O Hf Hf O O O O O O O O O O Hf O O O Hf Hf Hf O O O O O O Hf O Hf O O O O O O O O O Hf Hf Hf O O O Hf O O O Hf O O Hf Hf Hf O O Hf O O Hf O O Hf O Hf O Gd O Gd O Th Gd O Gd O O O Gd O O Gd O O O Th O", "tags": "100010111110100100110000101010101110111100001000010111000110101000100110121112112212122212122221121221112221121211222221211111121211212222111122111111111111111111111", "positions_angstrom": [[0.126, 10.394, 9.955], [2.773, 7.508, 5.903], [5.548, 6.995, 6.707], [3.584, 1.217, 7.648], [2.688, 1.918, 10.142], [3.217, 6.475, 8.413], [-0.016, 4.794, 10.335], [0.67, 0.313, 12.506], [4.304, -0.034, 10.157], [4.768, 0.074, 11.758], [7.683, 0.095, 9.566], [2.497, 7.604, 7.502], [4.036, 8.986, 14.123], [8.548, 8.969, 5.745], [0.393, 4.509, 6.482], [2.425, 4.832, 15.47], [6.854, 7.806, 7.219], [10.115, 5.268, 8.844], [3.915, 1.313, 9.288], [6.989, 6.668, 12.928], [9.142, 8.653, 8.315], [6.147, 5.694, 5.945], [2.276, 0.732, 5.515], [8.913, 0.657, 7.282], [1.26, 3.854, 10.302], [10.33, 0.14, 5.138], [1.129, 8.496, 11.661], [8.212, 4.478, 7.189], [0.104, 9.764, 11.481], [4.796, 1.503, 5.365], [9.282, 4.029, 11.07], [2.027, 4.667, 6.435], [2.847, 6.767, 10.014], [8.982, 9.521, 11.688], [5.189, 2.254, 9.643], [0.05, 9.358, 8.736], [6.243, 3.366, 9.18], [2.6, 8.916, 14.896], [4.427, 1.415, 12.561], [6.856, 6.314, 15.522], [6.69, 4.342, 6.646], [7.545, 0.778, 5.022], [4.416, 7.71, 5.751], [2.776, 3.269, 6.026], [7.832, 0.085, 11.185], [5.593, 3.934, 7.788], [2.401, 5.958, 5.467], [9.656, 5.201, 7.297], [9.346, 6.672, 6.686], [7.716, 2.623, 9.012], [8.824, 0.057, 5.75], [2.346, 3.092, 11.208], [1.354, 7.325, 10.545], [0.757, 7.995, 9.24], [1.202, 10.078, 5.843], [2.55, 5.073, 7.923], [4.798, 6.534, 8.067], [0.453, 6.124, 11.133], [3.604, 4.026, 11.683], [6.364, 1.635, 5.779], [6.361, 4.612, 10.162], [6.475, 1.238, 7.361], [8.573, 3.073, 12.144], [3.366, 1.736, 6.132], [7.773, 1.135, 8.344], [0.888, 9.844, 7.433], [6.552, 7.383, 14.277], [8.456, 7.984, 7.011], [6.737, 3.186, 5.534], [7.185, 3.745, 12.619], [6.397, 10.252, 11.826], [1.851, 8.677, 5.249], [4.094, 0.984, 19.666], [4.318, 2.373, 23.345], [7.164, 0.765, 17.728], [8.072, 6.954, 19.958], [7.286, 7.718, 17.07], [2.567, 1.225, 23.769], [0.642, 4.485, 18.175], [4.138, 10.361, 18.039], [2.565, 10.291, 22.242], [6.07, 10.289, 22.24], [3.766, 6.163, 18.251], [4.317, 3.626, 21.763], [6.047, 0.409, 20.175], [6.07, 8.916, 23.71], [9.568, 8.915, 23.721], [7.828, 8.878, 21.759], [2.22, 1.865, 19.216], [2.565, 6.477, 23.77], [5.296, 7.883, 16.98], [4.318, 0.902, 21.954], [9.565, 5.036, 22.246], [7.817, 6.154, 21.95], [6.068, 1.224, 23.768], [9.344, 4.242, 16.334], [7.846, 1.231, 19.529], [4.317, 7.624, 23.342], [0.42, 1.593, 13.891], [0.809, 8.878, 21.759], [7.82, 3.628, 21.762], [2.411, 4.832, 20.108], [6.844, 8.156, 19.062], [5.157, 4.554, 14.191], [0.816, 0.905, 21.953], [2.564, 5.037, 22.248], [4.316, 6.151, 21.956], [8.936, 4.198, 18.308], [6.127, 5.534, 20.137], [6.069, 3.666, 23.716], [4.722, 2.702, 18.981], [7.82, 0.905, 21.95], [9.338, 10.483, 20.101], [8.84, 8.975, 16.89], [0.816, 3.627, 21.766], [2.563, 8.917, 23.71], [6.067, 6.476, 23.769], [7.82, 2.372, 23.344], [6.067, 5.038, 22.245], [4.6, 4.702, 19.21], [4.318, 8.876, 21.759], [8.123, 6.112, 18.097], [2.704, 10.173, 20.259], [5.881, 2.475, 17.195], [4.238, 1.972, 16.204], [9.716, 2.468, 19.251], [1.462, 9.947, 17.119], [7.819, 7.624, 23.341], [7.348, 3.091, 18.7], [9.563, 3.664, 23.72], [1.019, 3.206, 19.722], [3.175, 0.205, 16.213], [0.814, 7.625, 23.343], [9.818, 0.255, 14.896], [9.564, 6.472, 23.771], [9.568, 10.286, 22.244], [9.567, 1.221, 23.771], [0.815, 6.152, 21.955], [0.975, 6.341, 19.244], [9.927, 7.671, 19.65], [0.831, 6.936, 17.318], [0.623, 5.367, 16.078], [2.567, 3.666, 23.721], [0.816, 2.371, 23.348], [4.862, 7.518, 14.217], [7.653, 4.29, 14.752], [9.432, 3.018, 13.557], [0.261, 8.671, 15.612], [2.171, 7.838, 19.48], [0.765, 9.628, 19.206], [7.796, 0.195, 15.627], [7.032, 2.399, 15.574], [3.625, 2.829, 14.075], [-0.127, 6.638, 14.867], [8.372, 1.547, 11.661], [9.573, 5.171, 20.108], [4.361, 5.912, 16.033], [4.073, 9.288, 12.529], [1.991, 1.444, 15.07], [4.436, 8.215, 18.97], [5.479, 4.449, 17.307], [4.742, 10.145, 15.009], [7.195, 8.704, 14.884], [5.455, 5.224, 12.029], [1.726, 2.715, 12.676]]}, "run_times": ["melt and quench of 2 cells with the learned potential PET-MAD, 64 runs (165 atoms): 2,091 to 6,829 s each on 4 vCPUs (AMD EPYC, Intel Xeon).", "r²SCAN relaxation in VASP, 128 runs (165 atoms): 1,042 to 4,880 s each on 16 vCPUs (AMD EPYC, Intel Xeon).", "HSE06 single point in VASP, 4 runs (165 atoms): 1,781 to 2,546 s each on 16 vCPUs (AMD EPYC)."]}